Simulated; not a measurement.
{"formula": "SrTa2O6", "space_group": "P4/mmm", "property": "shifts of the vibrations at Γ with pressure", "method": {"name": "harmonic modes at Γ, from force constants by perturbation theory in r²SCAN, in cells with 2% less and more volume, with the shape and atoms relaxed", "program": "The DFT code, with our own scripts for the modes and their slopes", "known_error": "In our tests on 14 insulators without moments, half of 62 measured slopes, all under 10 cm⁻¹ per GPa, were met within 0.4, and nine in ten within 1.1."}, "notes": ["A Grüneisen parameter is −d ln ν/d ln V, and a slope is that times the frequency over the bulk modulus, both at zero pressure and 0 K.", "In our tests, two codes' Grüneisen parameters differed by up to 0.15 for lines above 170 cm⁻¹, and mostly by up to 0.4 for those from 90 to 150, and none under 90 was compared. For a line near 90 cm⁻¹ that pressure softens fast, they were −5.9 and −4.4.", "Polar modes are taken at their transverse frequencies.", "The values leave out spin–orbit coupling.", "The remaining notes are on the crystal's structure and ground state.", "The gap in r²SCAN is typically 20 to 30% too narrow, by our tests."], "values": {"highest_mode_slope_cm-1_per_GPa": 7.2, "highest_mode_gruneisen_parameter": 1.72, "least_gruneisen_parameter_of_modes_from_50_cm-1": -2.29, "modes": [{"frequency_cm-1": 64, "symmetry": "Eg", "allowed_in": "Raman", "gruneisen_parameter": 5.1, "slope_cm-1_per_GPa": 1.5, "kinetic_energy_and_motion": "Ta 99%"}, {"frequency_cm-1": 119, "symmetry": "Eu", "allowed_in": "infrared", "gruneisen_parameter": 8.9, "slope_cm-1_per_GPa": 4.8, "kinetic_energy_and_motion": "O 62%, Ta 30%"}, {"frequency_cm-1": 129, "symmetry": "A2u", "allowed_in": "infrared", "gruneisen_parameter": 8.0, "slope_cm-1_per_GPa": 4.8, "kinetic_energy_and_motion": "O 39%, Ta 33%, Sr 28%"}, {"frequency_cm-1": 131, "symmetry": "Eu", "allowed_in": "infrared", "gruneisen_parameter": 3.6, "slope_cm-1_per_GPa": 2.2, "kinetic_energy_and_motion": "Sr 75%, O 22%"}, {"frequency_cm-1": 188, "symmetry": "A2u", "allowed_in": "infrared", "gruneisen_parameter": 4.1, "slope_cm-1_per_GPa": 3.5, "kinetic_energy_and_motion": "Sr 56%, O 44%"}, {"frequency_cm-1": 191, "symmetry": "Eg", "allowed_in": "Raman", "gruneisen_parameter": 1.99, "slope_cm-1_per_GPa": 1.8, "kinetic_energy_and_motion": "O 99%"}, {"frequency_cm-1": 222, "symmetry": "A1g", "allowed_in": "Raman", "gruneisen_parameter": 1.84, "slope_cm-1_per_GPa": 1.9, "kinetic_energy_and_motion": "Ta 78%, O 22%"}, {"frequency_cm-1": 224, "symmetry": "Eu", "allowed_in": "infrared", "gruneisen_parameter": -2.29, "slope_cm-1_per_GPa": -2.4, "kinetic_energy_and_motion": "O 99%"}, {"frequency_cm-1": 256, "symmetry": "B2u", "allowed_in": "neither Raman nor infrared", "gruneisen_parameter": -0.36, "slope_cm-1_per_GPa": -0.4, "kinetic_energy_and_motion": "O 100%"}, {"frequency_cm-1": 292, "symmetry": "B1g", "allowed_in": "Raman", "gruneisen_parameter": 0.03, "slope_cm-1_per_GPa": 0.0, "kinetic_energy_and_motion": "O 100%"}, {"frequency_cm-1": 310, "symmetry": "Eu", "allowed_in": "infrared", "gruneisen_parameter": 0.24, "slope_cm-1_per_GPa": 0.3, "kinetic_energy_and_motion": "O 100%"}, {"frequency_cm-1": 447, "symmetry": "A1g", "allowed_in": "Raman", "gruneisen_parameter": 0.33, "slope_cm-1_per_GPa": 0.7, "kinetic_energy_and_motion": "O 78%, Ta 22%"}, {"frequency_cm-1": 557, "symmetry": "A2u", "allowed_in": "infrared", "gruneisen_parameter": 2.37, "slope_cm-1_per_GPa": 6.1, "kinetic_energy_and_motion": "O 100%; stretches Ta–O"}, {"frequency_cm-1": 557, "symmetry": "Eg", "allowed_in": "Raman", "gruneisen_parameter": 2.92, "slope_cm-1_per_GPa": 7.5, "kinetic_energy_and_motion": "O 100%; stretches Ta–O"}, {"frequency_cm-1": 584, "symmetry": "Eu", "allowed_in": "infrared", "gruneisen_parameter": 2.48, "slope_cm-1_per_GPa": 6.7, "kinetic_energy_and_motion": "O 100%; stretches Ta–O"}, {"frequency_cm-1": 906, "symmetry": "A2u", "allowed_in": "infrared", "gruneisen_parameter": 1.72, "slope_cm-1_per_GPa": 7.2, "kinetic_energy_and_motion": "O 99%; stretches Ta–O"}], "bulk_modulus_GPa": 217, "percent_change_of_axes_for_1_percent_of_volume": {"a": 0.34, "c": 0.32}}, "structure": {"cell": {"a": 3.932, "c": 7.969}, "sites": [["Sr", "1a", 0, 0, 0], ["Ta", "2h", 0.5, 0.5, 0.2605], ["O", "1c", 0.5, 0.5, 0], ["O", "1d", 0.5, 0.5, 0.5], ["O", "4i", 0, 0.5, 0.2334]], "relaxed_in": "r²SCAN", "starting_structure": "a calculated one from the Open Quantum Materials Database"}, "ground_state": {"method": "r²SCAN", "program": "dft", "energy_above_hull_meV_per_atom": 27, "magnetic_order": "none"}, "notes_on_the_results": {"notes": ["A separate calculation of its harmonic spectrum, by frozen waves, found no imaginary mode at its own wavevectors.", "The remaining notes are on the crystal's structure and ground state.", "The crystal lies 27 meV per atom above another structure of this formula, a measured one (COD 1534928) in space group Pnma."]}, "run_times": {"this_property": ["r²SCAN relaxation in a fixed cell, 5 runs (9 atoms, 294 k-points): from 11 s (2 steps) to 17 s (4 steps) on 4 vCPUs (AMD EPYC), summing to 67 s.", "r²SCAN DFPT Γ-point phonons with their ground state, 3 runs (9 atoms, 64 k-points): 21 to 50 s each on 4 vCPUs, summing to 1.7 min.", "Together these used 11 vCPU-minutes."]}}